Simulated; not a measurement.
{"formula": "V4Ru4Pt5", "space_group": "I4/m", "property": "Bader charges", "method": {"name": "r²SCAN, with Bader's analysis of the density", "program": "our DFT code", "known_error": "In our tests on over 100 crystals, our DFT code's and VASP's mean charges of an element differed by 0.01 e in the median, and by about 0.3 e at most, in perchlorates, where our DFT code's match a calculation with all the electrons."}, "notes": ["Sites are numbered by element in the order of the structure's list, and are given only where an element's atoms differ by 0.05 e or more.", "A Bader charge is not an oxidation state: in a salt it's usually smaller, and in an alloy it also counts how the atoms share the space.", "Our own script averages the atoms' charges, and gives any maximum of the density on a bond between two like atoms of a non-metal or metalloid to those atoms.", "Electrons between the atoms, as in an electride, count as an atom's unless the density has a maximum there.", "The values leave out spin–orbit coupling.", "The remaining notes are on the crystal's structure and ground state.", "r²SCAN can give a metal moments that are too large, or that the real one lacks, and can choose the wrong order."], "structure": {"cell": {"a": 9.765, "c": 3.849}, "sites": [["V", "8h", 0.1466, 0.237, 0], ["Ru", "8h", 0.0803, 0.6141, 0], ["Pt", "2a", 0, 0, 0], ["Pt", "8h", 0.3046, 0.4538, 0]], "relaxed_in": "r²SCAN", "starting_structure": "a calculated one from the Alexandria database"}, "values": {"mean_charges_e": {"V": 1.22, "Ru": -0.26, "Pt": -0.77}, "charges_of_unlike_sites_e": {"Pt1": -0.56, "Pt2": -0.82}, "mean_basin_volumes_Å3": {"V": 9.4, "Ru": 15.0, "Pt": 17.2}}, "ground_state": {"method": "r²SCAN", "program": "our DFT code", "energy_above_hull_meV_per_atom": 105, "magnetic_order": "ferromagnetic"}, "run_times": {"this_property": ["Our DFT code, r²SCAN single point with Bader charges (13 atoms, 648 k-points, spin-polarised): 1.8 min on 16 vCPUs (Intel Xeon)."]}}